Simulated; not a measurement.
{"material": "AlN with Mg on 25% of the cation sites and Zr on 25% of the cation sites, with the dopants confined to every second basal plane, stress-free", "series": ["AlN with 12 Mg on cation sites and 12 Zr on cation sites, in a cell of 48 formula units, stress-free: the dopants' arrangement changes", "AlN with n Mg on cation sites and n Zr on cation sites, in a cell of 48 formula units, with the dopants confined to every second basal plane, stress-free: the number n changes"], "method": "Plane-wave PAW DFT in our DFT code, with static nuclei, in a neutral periodic cell of 48 formula units, Al24Mg12Zr12N48. Structures were searched with the learned potential PET-MAD, which also proposed the steps, and relaxed on r²SCAN+rVV10's forces at the k-point (¼, ¼, ¼). Values in r²SCAN, PBEsol and LDA are each relaxed again in that functional, on its own lattice, and HSE06's are single points on the r²SCAN+rVV10 structures. Energies, gaps and charges are taken on four k-points that include Γ, after a search for lower electronic states, which also tries spin in the main method, and in the others if the gap is narrow. A gap is between the last filled and the first empty level there, a defect's included. The smooth cutoff is centred at 570 eV, or 510 eV in HSE06. The cell's size and c/a are free, and it keeps its hexagonal shape. Coordinations are Hoppe's effective ones, with their weighted bond lengths. The dopants' and vacancies' sites aren't searched again in the reversed state, so it can differ in energy. Uniform reversal is a climbing elastic band on which the columns of atoms along c are held in step. The atoms are otherwise free. A barrier is its top over the starting state. That top wasn't tested for a second unstable direction, so a lower way may lie beside it. The polarisation is half the charge that a reversal moves along c, by Berry phases. Those phases, and the images' and the reversed state's energies, are at (¼, ¼, ¼). The steepest slope is the field along c at which the band's own path would run downhill throughout. Nothing is relaxed in a field, so it only estimates the intrinsic coercive field. Real films switch by nuclei and moving walls, at lower fields. The free path holds no atoms, and its barrier depends on the cell's size. It was searched with PET-MAD, on which its way between the saddles rests. The other methods have only the saddle that is highest in the main one.", "known_errors": ["The checks against measurements give mean differences, for r²SCAN+rVV10 unless another method is named. Our marks were set beforehand. A value's is in brackets, and changes between compositions or stresses have to be within 50% of their size, with 80% going the right way.", "The polarisation, against the remanent one of AlScN, AlBN, AlYN, AlGdN, GaScN and ZnMgO films: 7% off on 15 values (mark 10%); the changes are 37% off; 6 of 6 go the right way. This met our marks.", "The steepest slope of a uniform reversal's energy against its polarisation, in stress-free cells, against alloy films' coercive fields: 4.0 times as large on 9 values (mark 50%). This missed our marks. In clamped AlScN it's 6 times. Films switch by nuclei and moving walls.", "That slope's relative changes, against those of coercive fields: the changes are 39% off; 12 of 14 go the right way. This met our marks.", "Barriers have no measured values. Other dopants weren't checked, nor the effects of vacancies.", "VASP's r²SCAN+rVV10 differs by 1% on 6 barriers (of 228 meV per formula unit on average).", "In undoped crystals, on 24 barriers (of 409 meV per formula unit on average), the differences from the RPA are 3% for r²SCAN+rVV10, 4% for r²SCAN, 8% for PBEsol, 4% for LDA and 2% for HSE06.", "The free path is searched twice, the second time harder, and the lower sound one is kept. ", "Our DFT code warns that the Berry phases' mesh is coarse, but 2×2×4 k-points changed 7 polarisations by 0.2% at most.", "Another quasi-random arrangement of the dopants changed 12 uniform barriers by 4% on average, and 19 meV per formula unit at most."], "starting_state": {"r²SCAN+rVV10": {"a_A": 3.302, "c_A": 5.161, "c_over_a": 1.563, "mean_u": 0.3884, "least_and_most_buckling_of_a_column_A": [0.43, 0.73], "volume_per_cation_site_A3": 24.36, "by_element": {"Mg": {"coordination": 3.8, "bond_A": 2.028, "bader_charge_e": 1.69}, "Al": {"coordination": 3.8, "bond_A": 1.936, "bader_charge_e": 2.48}, "Zr": {"coordination": 3.9, "bond_A": 2.04, "bader_charge_e": 2.26}, "N": {"coordination": 3.8, "bond_A": 1.982, "bader_charge_e": -2.23}}}, "gap_eV": {"r²SCAN+rVV10": 1.47, "HSE06": 2.18}}, "uniform_reversal": {"by the layered hexagonal structure": {"motion": "Each buckled layer flattens, and buckles the other way.", "barrier_meV_per_formula_unit": {"r²SCAN+rVV10": 68.0, "r²SCAN": 77.6, "PBEsol": 42.6, "LDA": 36.4, "HSE06": 57.3}, "polarisation_uC_per_cm2": {"r²SCAN+rVV10": 111.2, "r²SCAN": 111.6, "PBEsol": 109.6, "LDA": 110.1}, "steepest_slope_as_a_field_there_and_back_MV_per_cm": {"r²SCAN+rVV10": [10.8, 10.9], "r²SCAN": [12.1, 12.2], "PBEsol": [8.1, 8.2], "LDA": [7.4, 7.4]}, "reversed_state's_energy_meV_per_formula_unit": {"r²SCAN+rVV10": 0.0, "r²SCAN": 0.0, "PBEsol": 0.0, "LDA": 0.0}, "r²SCAN+rVV10": {"anions'_mean_travel_against_the_cations_A": 1.152, "effective_charge_of_an_anion_over_that_travel_e": -2.94, "images": {"charge_switched_uC_per_cm2": [0.0, 7.5, 18.8, 34.4, 54.1, 79.8, 111.6, 142.2, 168.0, 187.8, 203.6, 214.9, 222.4], "energy_meV_per_formula_unit": [0.0, 6.9, 25.4, 44.7, 52.6, 56.5, 67.1, 56.6, 52.8, 45.0, 25.5, 6.9, 0.0], "largest_force_left_eV_per_A": 0.07}}, "top": {"r²SCAN+rVV10": {"a_A": 3.497, "c_A": 4.387, "c_over_a": 1.255, "mean_u": 0.5004, "least_and_most_buckling_of_a_column_A": [0.0, 0.0], "volume_per_cation_site_A3": 23.23, "by_element": {"Mg": {"coordination": 4.7, "bond_A": 2.057, "bader_charge_e": 1.71}, "Al": {"coordination": 4.3, "bond_A": 2.026, "bader_charge_e": 2.48}, "Zr": {"coordination": 4.7, "bond_A": 2.075, "bader_charge_e": 2.34}, "N": {"coordination": 4.5, "bond_A": 2.052, "bader_charge_e": -2.25}}}, "gap_eV": {"r²SCAN+rVV10": 1.98, "HSE06": 2.73}}}}, "lowest_free_path_found": {"search": "PET-MAD relaxed 10 paths, towards 1 reversed state. The one that was kept, by its r²SCAN+rVV10 top, began as the route by the layered hexagonal structure, taken as a moving front. It has 8 high summits in PET-MAD, of which r²SCAN+rVV10 refined 2.", "barrier_meV_per_formula_unit": {"r²SCAN+rVV10": 43.6, "r²SCAN": 50.6, "PBEsol": 27.8, "LDA": 22.4, "HSE06": 37.9}, "r²SCAN+rVV10": {"barrier_eV_per_cell": 2.09, "barrier_over_the_lowest_uniform_one": 0.64, "columns_at_the_top": {"under a fifth of the way": 0, "on their way": 24, "over four fifths of the way": 0}}, "top": {"r²SCAN+rVV10": {"a_A": 3.442, "c_A": 4.586, "c_over_a": 1.333, "mean_u": 0.5528, "least_and_most_buckling_of_a_column_A": [-0.37, -0.11], "volume_per_cation_site_A3": 23.52, "by_element": {"Mg": {"coordination": 4.1, "bond_A": 2.03, "bader_charge_e": 1.7}, "Al": {"coordination": 4.1, "bond_A": 1.984, "bader_charge_e": 2.48}, "Zr": {"coordination": 4.3, "bond_A": 2.066, "bader_charge_e": 2.32}, "N": {"coordination": 4.1, "bond_A": 2.018, "bader_charge_e": -2.25}}}, "gap_eV": {"r²SCAN+rVV10": 2.33, "HSE06": 3.04}}}, "changes": {"from": "AlN with Mg on 25% of the cation sites and Zr on 25% of the cation sites, stress-free", "the barrier to uniform reversal by the layered hexagonal structure, in meV per formula unit": {"r²SCAN+rVV10": 21.5, "r²SCAN": 23.1, "PBEsol": 19.3, "LDA": 17.5, "HSE06": 13.8, "methods_agree_on_the_sign": "yes"}, "the barrier on the lowest free path found, in meV per formula unit": {"r²SCAN+rVV10": 5.3, "r²SCAN": 4.5, "HSE06": 2.5, "methods_agree_on_the_sign": "yes among these, but there is no value in PBEsol and LDA", "note": "The other case's record lists a doubt on this."}, "the polarisation that reverses by the layered hexagonal structure, in μC/cm²": {"r²SCAN+rVV10": 12.0, "r²SCAN": 11.2, "PBEsol": 14.3, "LDA": 15.9, "methods_agree_on_the_sign": "yes"}}, "r²SCAN+rVV10_structure_at_the_top_by_the_layered_hexagonal_structure": {"cell_A": [[10.491, 0.0, 0.0], [0.0, 12.114, 0.0], [0.0, 0.0, 8.775]], "fractional_positions": {"Mg": "0.9962 0.9996 0.9720; 0.1649 0.2530 0.9720; 0.9984 0.4982 0.9719; 0.5022 0.2511 0.9720; 0.3336 0.0045 0.4721; 0.3337 0.4981 0.9720; 0.6707 0.9995 0.9720; 0.8327 0.2461 0.9720; 0.6722 0.9980 0.4721; 0.8323 0.7519 0.9720; 0.6671 0.4960 0.4720; 0.8334 0.7531 0.4720", "Al": "0.0002 0.1665 0.1867; 0.1645 0.4174 0.1875; 0.0002 0.1665 0.7573; 0.1646 0.4175 0.7565; 0.9858 0.6627 0.2048; 0.1676 0.9267 0.2215; 0.9860 0.6628 0.7391; 0.1675 0.9266 0.7226; 0.3323 0.1752 0.2040; 0.5001 0.4143 0.2050; 0.3324 0.1752 0.7402; 0.5001 0.4143 0.7390; 0.3351 0.6626 0.2086; 0.5049 0.9297 0.2376; 0.3350 0.6626 0.7354; 0.5049 0.9295 0.7066; 0.6675 0.1611 0.1901; 0.8353 0.4102 0.2038; 0.6674 0.1611 0.7539; 0.8353 0.4103 0.7402; 0.6784 0.6616 0.2383; 0.8280 0.9134 0.1987; 0.6785 0.6617 0.7058; 0.8281 0.9135 0.7453", "Zr": "0.9905 0.9984 0.4721; 0.1641 0.2484 0.4721; 0.1618 0.7512 0.9721; 0.9950 0.4998 0.4721; 0.1624 0.7517 0.4720; 0.3373 0.0049 0.9720; 0.5032 0.2450 0.4721; 0.5091 0.7539 0.9721; 0.3357 0.4961 0.4720; 0.5032 0.7518 0.4720; 0.8273 0.2464 0.4721; 0.6691 0.5004 0.9721", "N": "0.0054 0.0020 0.2202; 0.1664 0.2539 0.2196; 0.9973 0.1679 0.4723; 0.1655 0.4177 0.4723; 0.0053 0.0020 0.7241; 0.1664 0.2539 0.7248; 0.0020 0.1664 0.9721; 0.1666 0.4201 0.9721; 0.9974 0.4992 0.2197; 0.1704 0.7503 0.2207; 0.9987 0.6668 0.4721; 0.1681 0.9186 0.4724; 0.9974 0.4992 0.7246; 0.1700 0.7502 0.7236; 0.9973 0.6651 0.9721; 0.1682 0.9189 0.9720; 0.3337 0.0057 0.2228; 0.4978 0.2520 0.2195; 0.3312 0.1687 0.4725; 0.5007 0.4144 0.4724; 0.3339 0.0054 0.7216; 0.4979 0.2520 0.7249; 0.3329 0.1719 0.9721; 0.4998 0.4181 0.9720; 0.3338 0.5018 0.2199; 0.4986 0.7466 0.2233; 0.3315 0.6658 0.4726; 0.4994 0.9191 0.4718; 0.3338 0.5018 0.7243; 0.4987 0.7471 0.7210; 0.3356 0.6681 0.9719; 0.5020 0.9188 0.9728; 0.6662 0.9999 0.2208; 0.8344 0.2478 0.2191; 0.6654 0.1611 0.4724; 0.8317 0.4138 0.4722; 0.6661 0.9998 0.7236; 0.8344 0.2479 0.7253; 0.6649 0.1660 0.9721; 0.8347 0.4134 0.9722; 0.6686 0.4970 0.2224; 0.8324 0.7461 0.2220; 0.6680 0.6638 0.4722; 0.8330 0.9148 0.4723; 0.6687 0.4971 0.7220; 0.8324 0.7460 0.7223; 0.6707 0.6673 0.9724; 0.8341 0.9146 0.9721"}}, "run_times": ["one route's r²SCAN+rVV10 relaxations and elastic bands in our DFT code, with starts and steps from PET-MAD (96 atoms): 667 s on 8 vCPUs (AMD EPYC 9755).", "a search for paths with PET-MAD, and its r²SCAN+rVV10 saddles in our DFT code, 2 runs (96 atoms): 3,035 to 6,457 s each on 16 vCPUs (AMD EPYC 9755, Intel Xeon 6975P-C).", "r²SCAN+rVV10 single points in our DFT code, with a search for lower electronic states and Bader charges (96 atoms): 700 s on 8 vCPUs (AMD EPYC 9755).", "the phases, bands and saddle relaxed again in r²SCAN, in our DFT code, with steps from PET-MAD (96 atoms): 481 s on 8 vCPUs (AMD EPYC 9755).", "r²SCAN single points in our DFT code, with a search for lower electronic states (96 atoms): 354 s on 8 vCPUs (AMD EPYC 9755).", "the phases, bands and saddle relaxed again in PBEsol, in our DFT code, with steps from PET-MAD (96 atoms): 448 s on 8 vCPUs (AMD EPYC 9755).", "PBEsol single points in our DFT code, with a search for lower electronic states (96 atoms): 113 s on 8 vCPUs (AMD EPYC 9755).", "the phases, bands and saddle relaxed again in LDA, in our DFT code, with steps from PET-MAD (96 atoms): 564 s on 8 vCPUs (AMD EPYC 9755).", "LDA single points in our DFT code, with a search for lower electronic states (96 atoms): 97 s on 8 vCPUs (AMD EPYC 9755).", "HSE06 single points in our DFT code, with a search for lower electronic states (96 atoms): 54 s on one H100.", "r²SCAN+rVV10 single points in our DFT code, with a search for lower electronic states and Berry phases (96 atoms): 565 s on 8 vCPUs (AMD EPYC 9755).", "r²SCAN single points in our DFT code, with a search for lower electronic states and Berry phases (96 atoms): 452 s on 8 vCPUs (AMD EPYC 9755).", "PBEsol single points in our DFT code, with a search for lower electronic states and Berry phases (96 atoms): 107 s on 8 vCPUs (AMD EPYC 9755).", "LDA single points in our DFT code, with a search for lower electronic states and Berry phases (96 atoms): 104 s on 8 vCPUs (AMD EPYC 9755)."]}